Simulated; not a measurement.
{"material": "amorphous SiO₂ on monolayer MoTe₂", "family": "amorphous insulators on monolayer channels", "design": {"channel": "MoTe2", "host": "Si", "guest": null, "share": 0.2, "nitrogen": 0}, "what": "one periodic stack of amorphous SiO₂ and monolayer MoTe₂, with two interfaces", "formula": "Mo12H8O110Si53Te24", "method": "A stack is periodic, with one perfect trigonal prismatic sheet of 12 formula units between the two faces of a film of the insulator. The film was melted and quenched alone by the learned potential PET-MAD, with every mass set to 25 u, and four hydrogens on each face, which extra anions balance (two H₂O in an oxide). Restraints kept it within 21 Å, the anions apart, and each hydrogen on an anion near its face. That potential, with D3's dispersion, laid the sheet on the film and set the stack's height. Then r²SCAN+rVV10 relaxed its atoms for up to about eight steps at Γ, and r²SCAN at one other k-point lined up the sheet and the film's middle by the potentials at their atoms. The insulator's edges are medians over 6 cells of the glass alone, which PET-MAD quenched and r²SCAN relaxed. They are from PBE0 with 1/ε∞ of exact exchange, in one snapshot of PET-MAD's zero-point and 300 K vibrations. The sheet is cut from the 2H crystal, as r²SCAN+rVV10 relaxes that. Its edges are the free sheet's in HSE06, each moved as spin–orbit coupling moves r²SCAN's. The code is our DFT code, but for the crystal, the spin–orbit shifts and the glass's ε∞, which are VASP's.", "check_against_measurements": {"summary": "This method failed its check, against 20 barriers for holes by photoemission on MoS₂ and WS₂ of one or more layers. A change of insulator was 1.31 eV off (root mean square), where 0.5 was allowed and predicting no change gives 1.28. The values were 1.0 eV off, and the worst, one each of TiO₂ and ZnO, 2.5 eV. Three changes of channel on silica were 0.95 eV off, against 0.57. Six conduction edges by internal photoemission were from 0.4 eV too low to 1.4 eV too high. These figures are from before hydrogen was tethered to the anions in the melt. The channel's gap, which the barrier for electrons subtracts, is unchecked, as are the density, the permittivity and the bonds.", "properties": {}}, "caveats": ["The barriers rest on the dipoles of the film's faces, which the potential and the assumed amount of hydrogen set, and the standard errors leave that out. The potential feels no long-range field, and nothing keeps a film unpolarised. So a stack's barriers are for the film's middle, between faces whose own can differ by 2 eV. An insulator that is grown on a sheet may meet it quite differently, and its screening of the sheet's gap isn't included.", "A stack has a gap if r²SCAN gives it over 0.3 eV at its one k-point. The others are averaged in, and the mean is unsound if they are the majority.", "By our own rule, a cell is partly crystallised if its cations' strongest Bragg peak is over half a perfect crystal's. Glassy ones have 0.15 to 0.4 of it, and some lie between.", "The hybrid's gaps of these glasses can miss those of real films by about 2 eV either way. Silica's is 9.9 eV against a measured 8.9 (Afanas'ev and Stesmans, 2000).", "The quick quench leaves defects in some films, such as molecules of water, or silicon with under four anions."], "against_photoemission": "In this design's estimate for four sheets, against channels of more than one layer, the insulator's conduction edge over the channel's valence edge is 0.44 eV below one group's measured value.", "this_stack": {"electron_barrier_ev": 2.803, "hole_barrier_ev": 5.654, "r2scan_gap_at_one_k_point_ev": 1.518}, "mean_of_all_stacks": {"electron_barrier_ev": 2.482, "hole_barrier_ev": 5.974, "percent_with_a_gap": 100.0}, "partly_crystallised": false, "strongest_bragg_peak_of_the_cations": 0.204, "closest_pair_across_without_hydrogen": {"atoms": "Te–O", "angstrom": 3.12}, "hydrogens_on_no_anion": 0, "oxygens_with_two_or_more_hydrogens": 0, "silicons_with_under_four_anions": 0, "quench_ps": 13.8, "structure_from_learned_potential": {"lattice_angstrom": [[12.271, 0.0, 0.0], [-6.135, 10.627, 0.0], [0.0, 0.0, 27.464]], "sites_fractional": [["Mo", 0.1604, 0.6714, 0.0652], ["Te", 0.8236, 0.3382, 0.9977], ["Te", 0.8265, 0.3383, 0.129], ["Mo", 0.3249, 0.0049, 0.065], ["Te", 0.9949, 0.6717, 0.0002], ["Te", 0.9917, 0.6711, 0.1298], ["Mo", 0.1588, 0.1715, 0.0631], ["Te", 0.8253, 0.836, 0.9979], ["Te", 0.8252, 0.8395, 0.1291], ["Mo", 0.3252, 0.5045, 0.064], ["Te", 0.9917, 0.1709, 0.997], ["Te", 0.9894, 0.1715, 0.1258], ["Mo", 0.4926, 0.8391, 0.0646], ["Te", 0.1607, 0.5072, 0.998], ["Te", 0.1574, 0.5018, 0.1293], ["Mo", 0.4914, 0.3381, 0.0641], ["Te", 0.1587, 0.0034, 0.9991], ["Te", 0.1576, 0.0061, 0.1298], ["Mo", 0.659, 0.6716, 0.0642], ["Te", 0.3258, 0.3386, 0.9981], ["Te", 0.3238, 0.3369, 0.1293], ["Mo", 0.8235, 0.0036, 0.0623], ["Te", 0.4924, 0.6725, 0.9993], ["Te", 0.4919, 0.6708, 0.1295], ["Mo", 0.6587, 0.1718, 0.064], ["Te", 0.3254, 0.8385, 0.9997], ["Te", 0.326, 0.8387, 0.1304], ["Mo", 0.825, 0.5045, 0.0641], ["Te", 0.4908, 0.1704, 0.999], ["Te", 0.4925, 0.1723, 0.1298], ["Mo", 0.9921, 0.8384, 0.0645], ["Te", 0.6583, 0.5046, 0.9987], ["Te", 0.6585, 0.5047, 0.1294], ["Mo", 0.9917, 0.3395, 0.0622], ["Te", 0.6567, 0.0051, 0.9982], ["Te", 0.6606, 0.006, 0.1294], ["Si", 0.2071, 0.7162, 0.735], ["O", 0.5512, 0.3439, 0.3309], ["Si", 0.4306, 0.8323, 0.6009], ["O", 0.7125, 0.2077, 0.7748], ["O", 0.688, 0.3572, 0.5626], ["O", 0.3771, 0.7366, 0.89], ["O", 0.6974, 0.4893, 0.2582], ["O", 0.5829, 0.8147, 0.7171], ["Si", 0.1037, 0.3465, 0.45], ["O", 0.4286, 0.2322, 0.4148], ["O", 0.3372, 0.1295, 0.3317], ["O", 0.1619, 0.864, 0.5209], ["Si", 0.4659, 0.2514, 0.7713], ["O", 0.8403, 0.4384, 0.4867], ["Si", 0.9905, 0.9116, 0.6409], ["O", 0.6335, 0.1432, 0.6863], ["O", 0.0821, 0.9119, 0.4395], ["O", 0.5548, 0.7912, 0.4724], ["O", 0.9659, 0.334, 0.4543], ["O", 0.5973, 0.5506, 0.8076], ["O", 0.8342, 0.3915, 0.7095], ["O", 0.4467, 0.5767, 0.6869], ["Si", 0.4164, 0.2623, 0.3588], ["O", 0.4701, 0.1335, 0.7489], ["O", 0.4791, 0.9373, 0.2567], ["Si", 0.2174, 0.0129, 0.3066], ["O", 0.6403, 0.7122, 0.4024], ["O", 0.1042, 0.0436, 0.5192], ["O", 0.5942, 0.3375, 0.8044], ["O", 0.1584, 0.3599, 0.7566], ["O", 0.6671, 0.3278, 0.4251], ["O", 0.1217, 0.9596, 0.8022], ["O", 0.5978, 0.9136, 0.3931], ["Si", 0.1564, 0.576, 0.4923], ["O", 0.752, 0.5722, 0.4331], ["O", 0.0769, 0.8502, 0.8882], ["Si", 0.2095, 0.4012, 0.811], ["O", 0.1005, 0.9458, 0.3438], ["Si", 0.8443, 0.8313, 0.7278], ["O", 0.2889, 0.2845, 0.6342], ["O", 0.5288, 0.0832, 0.4291], ["O", 0.0108, 0.1166, 0.7702], ["Si", 0.805, 0.1349, 0.3316], ["O", 0.4178, 0.3705, 0.8697], ["O", 0.0715, 0.2182, 0.6787], ["O", 0.5278, 0.1404, 0.5986], ["O", 0.3285, 0.871, 0.5838], ["O", 0.9739, 0.9921, 0.8565], ["O", 0.6239, 0.87, 0.8932], ["Si", 0.041, 0.2336, 0.7341], ["O", 0.3353, 0.2047, 0.7994], ["Si", 0.6333, 0.8484, 0.5223], ["Si", 0.7517, 0.1184, 0.5468], ["O", 0.1135, 0.2447, 0.4832], ["Si", 0.056, 0.5239, 0.8205], ["Si", 0.5066, 0.7527, 0.8668], ["O", 0.2504, 0.6994, 0.5224], ["O", 0.7136, 0.7086, 0.7103], ["O", 0.1861, 0.2792, 0.8426], ["O", 0.2687, 0.3269, 0.2636], ["O", 0.722, 0.1014, 0.6049], ["Si", 0.9219, 0.3742, 0.5041], ["Si", 0.5845, 0.2143, 0.5468], ["O", 0.3739, 0.4989, 0.5898], ["O", 0.0873, 0.6924, 0.5901], ["O", 0.517, 0.4042, 0.588], ["O", 0.3629, 0.6908, 0.6228], ["Si", 0.5645, 0.0244, 0.3833], ["Si", 0.0148, 0.2183, 0.3549], ["O", 0.1056, 0.0502, 0.6315], ["O", 0.4079, 0.6839, 0.3917], ["O", 0.9529, 0.7965, 0.7359], ["O", 0.7048, 0.5913, 0.3411], ["O", 0.8622, 0.6282, 0.8968], ["O", 0.6928, 0.4503, 0.6497], ["O", 0.9369, 0.2699, 0.3213], ["O", 0.1597, 0.6869, 0.6795], ["Si", 0.5902, 0.1131, 0.7424], ["O", 0.0949, 0.6273, 0.4529], ["O", 0.918, 0.4129, 0.803], ["Si", 0.0602, 0.7058, 0.6466], ["Si", 0.4956, 0.8279, 0.7573], ["O", 0.6445, 0.1378, 0.5208], ["O", 0.0938, 0.173, 0.3229], ["O", 0.5284, 0.843, 0.5593], ["O", 0.979, 0.7132, 0.8115], ["Si", 0.2025, 0.7816, 0.5535], ["O", 0.7536, 0.5999, 0.5697], ["Si", 0.5969, 0.0825, 0.6328], ["O", 0.0405, 0.1695, 0.2293], ["Si", 0.2976, 0.6318, 0.3498], ["Si", 0.5329, 0.214, 0.4439], ["Si", 0.1368, 0.1935, 0.6323], ["Si", 0.3716, 0.3647, 0.5873], ["Si", 0.1503, 0.1906, 0.5296], ["O", 0.5474, 0.9758, 0.7632], ["O", 0.0861, 0.2091, 0.5792], ["O", 0.5119, 0.7732, 0.8086], ["O", 0.3243, 0.7418, 0.3107], ["O", 0.1401, 0.4644, 0.8402], ["O", 0.349, 0.3471, 0.3547], ["Si", 0.6224, 0.4614, 0.771], ["Si", 0.2931, 0.2402, 0.85], ["O", 0.2997, 0.5191, 0.3199], ["Si", 0.062, 0.8266, 0.774], ["Si", 0.0309, 0.8454, 0.3872], ["O", 0.2598, 0.9146, 0.2868], ["Si", 0.7916, 0.4619, 0.4345], ["O", 0.6992, 0.7663, 0.5351], ["O", 0.4441, 0.9693, 0.3477], ["O", 0.1798, 0.0743, 0.2613], ["O", 0.9043, 0.5001, 0.3944], ["Si", 0.8482, 0.3212, 0.7564], ["O", 0.9038, 0.9278, 0.6827], ["O", 0.7472, 0.9964, 0.522], ["O", 0.9202, 0.2509, 0.7367], ["O", 0.8169, 0.0633, 0.8332], ["O", 0.3018, 0.2808, 0.5393], ["Si", 0.6126, 0.4816, 0.3047], ["O", 0.8244, 0.8898, 0.7776], ["O", 0.3514, 0.7546, 0.74], ["Si", 0.5502, 0.7722, 0.4143], ["Si", 0.7997, 0.4952, 0.691], ["O", 0.2209, 0.1068, 0.8804], ["O", 0.0562, 0.6082, 0.8677], ["O", 0.1126, 0.3144, 0.3939], ["Si", 0.3737, 0.8885, 0.3004], ["Si", 0.0995, 0.978, 0.859], ["O", 0.8902, 0.8393, 0.5983], ["Si", 0.909, 0.0182, 0.8088], ["O", 0.1243, 0.6008, 0.7717], ["Si", 0.667, 0.4596, 0.5922], ["O", 0.0478, 0.483, 0.53], ["O", 0.5056, 0.9344, 0.6432], ["O", 0.5126, 0.6241, 0.8789], ["Si", 0.0534, 0.6074, 0.3965], ["O", 0.208, 0.4911, 0.4656], ["Si", 0.4739, 0.5084, 0.8418], ["O", 0.3593, 0.4968, 0.8084], ["O", 0.8804, 0.789, 0.3858], ["Si", 0.4337, 0.6106, 0.6288], ["O", 0.5004, 0.2172, 0.5015], ["Si", 0.9963, 0.7017, 0.8687], ["Si", 0.1462, 0.1863, 0.2683], ["Si", 0.8139, 0.7475, 0.5534], ["O", 0.7632, 0.0564, 0.2807], ["O", 0.154, 0.579, 0.3689], ["Si", 0.0654, 0.9044, 0.4982], ["O", 0.9209, 0.7954, 0.5106], ["Si", 0.352, 0.4264, 0.3067], ["O", 0.0683, 0.8402, 0.6528], ["O", 0.4994, 0.3725, 0.7356], ["O", 0.4969, 0.5035, 0.2878], ["O", 0.5892, 0.7126, 0.6286], ["O", 0.7522, 0.5301, 0.7414], ["Si", 0.7426, 0.6662, 0.3922], ["O", 0.1838, 0.8288, 0.7522], ["O", 0.8754, 0.2538, 0.5394], ["O", 0.8809, 0.0931, 0.3711], ["O", 0.6868, 0.1366, 0.356], ["Si", 0.5893, 0.7037, 0.6884], ["O", 0.0668, 0.737, 0.3766], ["O", 0.9218, 0.605, 0.6652], ["H", 0.675, 0.0141, 0.2718], ["H", 0.6544, 0.4286, 0.2329], ["H", 0.4498, 0.8975, 0.2255], ["H", 0.9559, 0.1376, 0.2413], ["H", 0.7772, 0.0973, 0.8125], ["H", 0.8068, 0.6618, 0.8922], ["H", 0.3003, 0.6589, 0.8839], ["H", 0.6878, 0.9375, 0.8734]]}, "structure_after_r2scan": {"lattice_angstrom": [[12.271, 0.0, 0.0], [-6.135, 10.627, 0.0], [0.0, 0.0, 27.464]], "sites_fractional": [["Mo", 0.139, 0.7199, 0.0665], ["Te", 0.7971, 0.3867, 0.9983], ["Te", 0.7978, 0.3847, 0.1323], ["Mo", 0.2929, 0.0464, 0.0653], ["Te", 0.9657, 0.7202, 0.0049], ["Te", 0.9649, 0.7186, 0.13], ["Mo", 0.1362, 0.2196, 0.0652], ["Te", 0.7986, 0.8845, 0.9991], ["Te", 0.7975, 0.8875, 0.1329], ["Mo", 0.2921, 0.546, 0.0658], ["Te", 0.9637, 0.2194, 0.0013], ["Te", 0.9624, 0.2201, 0.1271], ["Mo", 0.4644, 0.8916, 0.0655], ["Te", 0.1327, 0.5542, 0.999], ["Te", 0.1307, 0.5511, 0.1322], ["Mo", 0.4631, 0.3905, 0.0652], ["Te", 0.129, 0.0506, 0.9999], ["Te", 0.133, 0.0538, 0.1317], ["Mo", 0.6377, 0.7198, 0.0662], ["Te", 0.2971, 0.3856, 0.9986], ["Te", 0.2967, 0.3845, 0.1321], ["Mo", 0.7911, 0.0459, 0.0647], ["Te", 0.4654, 0.7188, 0.0032], ["Te", 0.4641, 0.7191, 0.1292], ["Mo", 0.637, 0.2198, 0.0651], ["Te", 0.298, 0.8853, 0.9987], ["Te", 0.2993, 0.8871, 0.1326], ["Mo", 0.792, 0.5456, 0.0663], ["Te", 0.4639, 0.2188, 0.0016], ["Te", 0.4646, 0.2192, 0.1287], ["Mo", 0.9637, 0.8915, 0.0669], ["Te", 0.632, 0.553, 0.9995], ["Te", 0.6297, 0.5508, 0.132], ["Mo", 0.9637, 0.3927, 0.0647], ["Te", 0.6303, 0.0524, 0.9984], ["Te", 0.6318, 0.0532, 0.1315], ["Si", 0.2154, 0.7084, 0.7342], ["O", 0.5521, 0.329, 0.3315], ["Si", 0.4341, 0.8195, 0.6004], ["O", 0.7265, 0.1928, 0.7745], ["O", 0.6976, 0.348, 0.5654], ["O", 0.369, 0.729, 0.8815], ["O", 0.696, 0.4725, 0.258], ["O", 0.5897, 0.8042, 0.7163], ["Si", 0.1083, 0.3341, 0.4476], ["O", 0.4336, 0.2211, 0.4162], ["O", 0.3367, 0.115, 0.3344], ["O", 0.1652, 0.8503, 0.5206], ["Si", 0.4834, 0.247, 0.7736], ["O", 0.8451, 0.424, 0.4874], ["Si", 0.997, 0.9027, 0.6392], ["O", 0.6449, 0.1289, 0.6858], ["O", 0.0884, 0.9003, 0.4387], ["O", 0.5544, 0.7726, 0.4723], ["O", 0.9705, 0.3207, 0.4537], ["O", 0.606, 0.5443, 0.812], ["O", 0.8227, 0.3777, 0.7106], ["O", 0.4571, 0.5662, 0.6854], ["Si", 0.4187, 0.2494, 0.3599], ["O", 0.4886, 0.1325, 0.7484], ["O", 0.4865, 0.9309, 0.2592], ["Si", 0.22, 0.0004, 0.3069], ["O", 0.6438, 0.6974, 0.4026], ["O", 0.1128, 0.0334, 0.5179], ["O", 0.6135, 0.3343, 0.8057], ["O", 0.174, 0.3505, 0.7531], ["O", 0.6723, 0.3152, 0.4255], ["O", 0.1291, 0.953, 0.8015], ["O", 0.6015, 0.9, 0.3947], ["Si", 0.1612, 0.5627, 0.4914], ["O", 0.7575, 0.56, 0.4352], ["O", 0.0786, 0.8401, 0.8868], ["Si", 0.2193, 0.3905, 0.8084], ["O", 0.1001, 0.9318, 0.3429], ["Si", 0.8547, 0.8253, 0.7264], ["O", 0.2952, 0.2745, 0.6318], ["O", 0.5318, 0.0701, 0.431], ["O", 0.0104, 0.1109, 0.7677], ["Si", 0.8035, 0.1173, 0.3321], ["O", 0.4228, 0.3629, 0.8716], ["O", 0.0775, 0.2078, 0.676], ["O", 0.5366, 0.1293, 0.599], ["O", 0.3308, 0.857, 0.5837], ["O", 0.9812, 0.9872, 0.8545], ["O", 0.6158, 0.8652, 0.8938], ["Si", 0.0501, 0.2294, 0.7314], ["O", 0.3539, 0.1945, 0.8028], ["Si", 0.6352, 0.8349, 0.5212], ["Si", 0.7572, 0.1051, 0.5457], ["O", 0.1205, 0.2323, 0.4802], ["Si", 0.0645, 0.5152, 0.8184], ["Si", 0.5041, 0.7445, 0.8666], ["O", 0.2545, 0.6861, 0.5219], ["O", 0.7249, 0.7032, 0.7074], ["O", 0.1951, 0.2669, 0.8388], ["O", 0.2796, 0.314, 0.2644], ["O", 0.7272, 0.0845, 0.6036], ["Si", 0.9276, 0.36, 0.5038], ["Si", 0.5936, 0.2063, 0.5479], ["O", 0.383, 0.4902, 0.5882], ["O", 0.0901, 0.677, 0.5894], ["O", 0.5237, 0.3929, 0.5864], ["O", 0.368, 0.678, 0.6222], ["Si", 0.5667, 0.0102, 0.3851], ["Si", 0.0154, 0.2051, 0.3527], ["O", 0.1126, 0.0404, 0.6286], ["O", 0.4116, 0.6691, 0.3909], ["O", 0.9645, 0.7921, 0.7341], ["O", 0.7102, 0.5715, 0.3434], ["O", 0.8701, 0.6082, 0.894], ["O", 0.698, 0.4525, 0.6505], ["O", 0.9333, 0.2534, 0.3203], ["O", 0.1707, 0.6834, 0.6781], ["Si", 0.6022, 0.1031, 0.742], ["O", 0.0988, 0.6146, 0.4528], ["O", 0.9235, 0.4074, 0.8017], ["Si", 0.0662, 0.6952, 0.6461], ["Si", 0.503, 0.817, 0.7573], ["O", 0.653, 0.1307, 0.5208], ["O", 0.0941, 0.1617, 0.3197], ["O", 0.5316, 0.8321, 0.5583], ["O", 0.9862, 0.7055, 0.8099], ["Si", 0.2054, 0.7673, 0.553], ["O", 0.7599, 0.5904, 0.5682], ["Si", 0.6043, 0.0688, 0.6325], ["O", 0.0563, 0.1662, 0.2248], ["Si", 0.3012, 0.6186, 0.3489], ["Si", 0.5382, 0.2026, 0.4449], ["Si", 0.1431, 0.1835, 0.6299], ["Si", 0.3788, 0.3552, 0.5852], ["Si", 0.1578, 0.1807, 0.5272], ["O", 0.5531, 0.9647, 0.7627], ["O", 0.0934, 0.1997, 0.5766], ["O", 0.5221, 0.764, 0.808], ["O", 0.3289, 0.7297, 0.3106], ["O", 0.1437, 0.4489, 0.8361], ["O", 0.352, 0.335, 0.3564], ["Si", 0.6343, 0.4591, 0.7748], ["Si", 0.3024, 0.2307, 0.8509], ["O", 0.3002, 0.5039, 0.3195], ["Si", 0.071, 0.8201, 0.7736], ["Si", 0.0342, 0.8324, 0.3866], ["O", 0.2639, 0.9026, 0.2881], ["Si", 0.7965, 0.4492, 0.4352], ["O", 0.7031, 0.7549, 0.5344], ["O", 0.4449, 0.9527, 0.3504], ["O", 0.1849, 0.0619, 0.2613], ["O", 0.9086, 0.4872, 0.3949], ["Si", 0.8558, 0.3152, 0.7555], ["O", 0.9134, 0.9221, 0.6812], ["O", 0.7489, 0.983, 0.5194], ["O", 0.9386, 0.2613, 0.7316], ["O", 0.8188, 0.0517, 0.8318], ["O", 0.3091, 0.2724, 0.5371], ["Si", 0.6161, 0.4671, 0.3053], ["O", 0.8326, 0.8818, 0.776], ["O", 0.3591, 0.7443, 0.7393], ["Si", 0.553, 0.7569, 0.4139], ["Si", 0.8029, 0.4912, 0.6926], ["O", 0.2265, 0.0969, 0.8804], ["O", 0.0683, 0.6025, 0.8644], ["O", 0.1142, 0.3025, 0.3914], ["Si", 0.3781, 0.877, 0.3014], ["Si", 0.1047, 0.9699, 0.8586], ["O", 0.8941, 0.8294, 0.5974], ["Si", 0.9138, 0.0111, 0.8075], ["O", 0.1299, 0.5893, 0.7685], ["Si", 0.674, 0.4522, 0.5924], ["O", 0.0542, 0.4686, 0.5295], ["O", 0.5097, 0.9212, 0.6426], ["O", 0.5089, 0.6164, 0.881], ["Si", 0.0575, 0.5949, 0.3962], ["O", 0.2126, 0.4785, 0.464], ["Si", 0.479, 0.5016, 0.8445], ["O", 0.3687, 0.4878, 0.8078], ["O", 0.8835, 0.7749, 0.3868], ["Si", 0.4416, 0.6004, 0.6279], ["O", 0.5096, 0.2104, 0.5029], ["Si", 0.0034, 0.6917, 0.8673], ["Si", 0.1536, 0.1756, 0.2663], ["Si", 0.8191, 0.738, 0.5523], ["O", 0.7567, 0.0318, 0.2834], ["O", 0.158, 0.5666, 0.3688], ["Si", 0.0714, 0.8934, 0.4971], ["O", 0.9262, 0.7866, 0.5097], ["Si", 0.3571, 0.4139, 0.3077], ["O", 0.0737, 0.8297, 0.6501], ["O", 0.5111, 0.369, 0.7395], ["O", 0.5032, 0.4956, 0.291], ["O", 0.5962, 0.7056, 0.6271], ["O", 0.761, 0.5316, 0.7431], ["Si", 0.7465, 0.6512, 0.3932], ["O", 0.193, 0.8211, 0.7522], ["O", 0.8827, 0.2394, 0.5389], ["O", 0.8845, 0.0796, 0.3709], ["O", 0.6888, 0.123, 0.3581], ["Si", 0.5984, 0.6956, 0.687], ["O", 0.0708, 0.7244, 0.3766], ["O", 0.9305, 0.5942, 0.6671], ["H", 0.6705, 0.9978, 0.2724], ["H", 0.6622, 0.4737, 0.2265], ["H", 0.4619, 0.9207, 0.2255], ["H", 0.9696, 0.1322, 0.234], ["H", 0.78, 0.089, 0.8123], ["H", 0.8277, 0.6482, 0.9085], ["H", 0.3015, 0.6498, 0.8929], ["H", 0.6857, 0.928, 0.8748]]}, "definitions": "The barrier for holes is the channel's valence edge less the insulator's, and that for electrons is the insulator's conduction edge less the channel's. By our own rule, the glass's valence edge passes over one filled level for every 20 anions, which in oxides usually puts it 0.2 to 0.7 eV under the highest, and with nitrogen can put it further. Its conduction edge passes over up to as many empty levels that are spread over fewer than ten atoms.", "run_times": ["r²SCAN and HSE06 on the channel in our DFT code, 2 runs (3 to 12 atoms): 17 to 235 s each on 16 vCPUs (AMD EPYC, Intel Xeon).", "melt, quench and vibrations of the glass with PET-MAD, 6 runs (117 atoms): 2,438 to 2,602 s each on 4 vCPUs (AMD EPYC).", "r²SCAN relaxation of the glass in our DFT code, 6 runs (117 atoms): 114 to 294 s each on 16 vCPUs (AMD EPYC, Intel Xeon).", "levels of the glass in our DFT code, once with HSE06 and twice with dielectric-dependent PBE0, 6 runs (117 atoms): 205 to 374 s each on 16 vCPUs (AMD EPYC, Intel Xeon).", "melt and quench of the film with PET-MAD, 16 runs (171 atoms): 975 to 2,880 s each on 4 vCPUs (AMD EPYC, Intel Xeon).", "relaxation of the sheet on the film with PET-MAD and D3, 16 runs (207 atoms): 153 to 1,150 s each on 4 vCPUs (AMD EPYC, Intel Xeon).", "r²SCAN+rVV10 relaxation of the stack in our DFT code, 16 runs (207 atoms): 90 to 247 s each on 16 vCPUs (AMD EPYC, Intel Xeon)."]}